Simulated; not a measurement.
{"formula": "Rb2(PF6)Cl", "space_group": "C2/m", "property": "refractive index and optical absorption", "method": {"name": "r²SCAN by independent particles, moved to HSE06's gap, without excitons, local fields, phonons or spin–orbit coupling", "program": "dft", "known_error": "In our tests on 54 crystals with direct gaps over 1.2 eV, it missed the refractive index measured below the gap by 3% on average, while Abbe numbers were about a quarter too high, and absorption near the edge was often only half the measured."}, "notes": ["The onsets rest on HSE06's gap, which is too narrow in such halides, and leave out excitons, which lower a real edge and so take back part of that error. In our tests on five, that gap lay from 1.5 eV under the measured edge of absorption to 0.3 above it.", "The remaining notes are on the crystal's structure and ground state.", "The gap of a halide in r²SCAN is typically 25 to 35% too narrow, by our tests."], "values": {"refractive_index_at_long_wavelengths": 1.44, "electronic_permittivity": 2.09, "refractive_index_at_589_nm": 1.45, "refractive_index_at_589_nm_by_polarisation": {"perpendicular to the ab plane": 1.44, "along b": 1.46, "along a": 1.46}, "birefringence_at_long_wavelengths": 0.014, "birefringence_at_589_nm": 0.015, "abbe_number": 73, "onset_of_direct_absorption_at_1_per_μm_eV": 6.58, "onset_above_band_gap_eV": 0.21, "onset_of_direct_absorption_at_10_per_μm_eV": 8.18, "direct_absorption_at_589_nm_per_μm": 0, "efficiency_of_an_ideal_solar_cell_0.5_μm_thick_by_direct_absorption_percent": 0.0}, "structure": {"cell": {"a": 9.618, "b": 5.151, "c": 8.091, "beta": 110.48}, "sites": [["Rb", "4i", 0.2286, 0, 0.7021], ["P", "2a", 0, 0, 0], ["Cl", "2d", 0, 0.5, 0.5], ["F", "4i", 0.1085, 0, 0.2063], ["F", "8j", 0.1006, 0.2213, 0.9571]], "relaxed_in": "r²SCAN", "starting_structure": "a calculated one from the Alexandria database"}, "ground_state": {"method": "r²SCAN", "program": "dft", "energy_above_hull_meV_per_atom": 24, "magnetic_order": "none"}, "notes_on_the_results": {"notes": ["Every transition is moved up by 0.75 eV, which makes the least direct gap 6.46 eV, as in HSE06. The band gap in HSE06 is 6.37 eV, and without phonons nothing is absorbed between the two.", "The transition across r²SCAN's least direct gap, at Γ, is weak: its Kane energy 2|p|²/m is 0.63 eV, as a mean over polarisations. The first transition at that point whose mean Kane energy is 1 eV or more lies 0.13 eV higher.", "Some polarisation reaches 1 per μm at 6.49 eV, and at 6.63 eV all of them do, a spread of 0.14 eV. The first polarisation lies nearly perpendicular to the ab plane and the last at 5° from a, 89° apart.", "Up to 13 eV, the mean ε₂, smoothed by 0.1 eV, has peaks of 1.3 at 10.0 eV and 2.2 at 11.4 eV."]}, "run_times": {"this_property": ["HSE06 single point with band energies (10 atoms, 30 k-points, bands at 6 k-points): 14 s on 16 vCPUs (Intel Xeon).", "r²SCAN single point with independent-particle optics (10 atoms, 98 k-points, 76 bands, k·p interpolation between the k-points): 53 s on 4 vCPUs (Intel Xeon).", "r²SCAN single point with independent-particle optics (10 atoms, 98 k-points, 1 k-point for the optics, 25 empty bands): 24 s on 4 vCPUs (Intel Xeon).", "Together these used 8.9 vCPU-minutes."]}}